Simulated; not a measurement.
{"formula": "Yb2NpO6", "space_group": "P4_2/mnm", "property": "magnetic ordering temperature, exchange couplings and magnons", "method": {"name": "r²SCAN linear response, with a classical Monte Carlo", "program": "The DFT code and UppASD 6.0.2", "known_error": "Our tests had too few crystals with such spins to give its error."}, "notes": ["These values belong to the calculated collinear order, which may well not be the real one, and another order would have others.", "Because of the f moments of Np and Yb, none of the figures below is given as a value.", "The spins are turned slightly, with all the electrons free to relax, and the energy is mapped on E = −Σ J e·e over pairs of unit vectors, so a positive J favours parallel spins.", "The response is on a k-mesh of 128 points, with 192 empty bands and a smearing of 0.05 eV.", "The response leaves out the U with which the crystal was relaxed.", "The Curie–Weiss temperature is much rougher than an ordering temperature, and can have the wrong sign where couplings compete.", "With the same couplings, quantum spins S would have mean-field and Curie–Weiss temperatures (S + 1)/S times as large as these classical ones.", "The remaining notes are on the crystal's structure and ground state.", "r²SCAN binds trivalent Yb too weakly, by about 0.6 eV for each Yb atom beyond its usual error, and divalent YbCl₂ by 0.4, in our tests against measurement. It also puts Yb's filled 4f levels too high, which narrows the gap of a compound of divalent Yb or closes it.", "The ground state's moments on neptunium are the spins alone, without the orbital moments that spin–orbit coupling brings. The real moments on neptunium, and their order, may be quite different, or they may vanish.", "Beside the open 4f shell of trivalent Ce, Eu or Yb, the gap in r²SCAN+U usually opens at the 4f levels, and was 4 to 8 times too narrow in our tests on five oxides.", "With spin–orbit coupling a gap in r²SCAN+U is usually too narrow, so it needn't be nearer the real one than the gap without.", "r²SCAN+U can choose the wrong magnetic order, or give one to a crystal that really has none."], "caution": "Some of these results are doubtful; see the notes after them.", "structure": {"cell": {"a": 5.001, "c": 10.181}, "sites": [["Yb", "4e", 0, 0, 0.3342], ["Np", "2a", 0, 0, 0], ["O", "4f", 0.2953, 0.2953, 0], ["O", "8j", 0.3143, 0.3143, 0.3431]], "relaxed_in": "r²SCAN+U (U = 1 eV on Np)", "starting_structure": "a guess, made by putting other elements into another crystal's structure, and relaxing or resizing it with learned potentials"}, "values": {"curie_temperature_K": null}, "ground_state": {"method": "r²SCAN+U", "program": "dft", "energy_above_hull_meV_per_atom": 6, "magnetic_order": "ferrimagnetic", "kind_of_order_is_decided_in_this_method": false}, "notes_on_the_results": {"notes": ["In this calculation it is an insulator. Its spins are Yb 1.01 and Np 1.01 μB, with what they induce around them. Spin–orbit coupling is left out, and the functional describes the f moments of Np and Yb badly, so what follows may be far from the truth.", "The chief couplings in meV, each with the first atom's number of such neighbours and how their spins lie: Yb–Yb +0.10 (1 at 3.38 Å, parallel), +0.42 (4 at 3.93 Å, parallel), −0.14 (4 at 5.00 Å, parallel); Yb–Np −1.47 (1 at 3.40 Å, opposed), +1.00 (2 at 3.92 Å, opposed), −0.67 (2 at 3.92 Å, opposed). They are chosen by strength, number and nearness, and the strongest left out is Np–Np −0.14 (2 at 7.07 Å, parallel), −0.03 (2 at 7.07 Å, parallel).", "All of one atom's couplings add up to: Yb +2.16, Np +1.36 meV. In such a sum each counts as positive where it favours this order. The model fades them out between 7 and 14 Å, and each sum is of the faded ones, though the chief couplings are given whole. In the model, parallel spins lie 1.0 meV per spin above this order, with the structure held.", "Cooled in UppASD, the model ends in a spiral or canted state, 1.6 meV per spin below this order. That gain is 63.5% of the cooled state's energy. In that state the Yb–Np pairs at 3.40 Å that are opposed in this order have a mean cosine of −0.42, and the Yb–Np pairs at 3.92 Å that are opposed in this order have a mean cosine of 0.00.", "In a classical Monte Carlo (UppASD) the cooled state orders at 11 K, against 21 K in mean field. That state isn't the collinear order that was calculated. Couplings from small turns may not hold so far from the calculated order, so they suggest only that turning some spins would lower it. The Curie–Weiss temperature is −0.59 K for these classical spins. In a ferrimagnet the Curie–Weiss temperature describes only the susceptibility far above the transition, and says little about the transition itself.", "In our tests this response put near neighbours' couplings up to about 4 meV too far in favour of the order that it started from. With couplings as weak as these, that can decide whether the order is stable, and raise its temperature and its magnons' energies and speeds.", "The remaining notes are on the crystal's structure and ground state.", "The magnetic order is undecided, since the lowest states are too close to rank with confidence.", "The gap depends on the order: in r²SCAN+U and on the same k-points, another state, with opposed spins and no net moment, has a gap that is 0.07 eV wider."]}, "run_times": {"this_property": ["r²SCAN single point (18 atoms, 64 k-points, spin-polarised, light settings): 1.9 min on 4 vCPUs (Intel Xeon).", "r²SCAN single point with exchange couplings (18 atoms, 128 k-points, spin-polarised): 16 min on 16 vCPUs (Intel Xeon).", "UppASD, classical Heisenberg Monte Carlo temperature scan with the model's ground state (6 spins and 780 couplings per cell, supercells of some thousands of spins): 21 s on 16 vCPUs (Intel Xeon).", "Together these used 4.6 vCPU-hours."]}}